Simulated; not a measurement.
{"formula": "CdTe", "space_group": "F-43m", "property": "the elastic constants, and the bulk, shear and Young's moduli, in HSE06+D3", "method": {"name": "small strains in HSE06, starting from the crystal as relaxed in HSE06+D3", "program": "dft", "run_in": "HSE06+D3", "as_run": ["The DFT code strained the relaxed crystal in HSE06+D3. Its stresses are corrected for a coarse k-mesh by runs of r²SCAN+rVV10."], "in_general": "The crystal is relaxed in HSE06, with D3 dispersion if its ground state is in HSE06+D3 or has layers, chains or molecules, and strained slightly along each independent direction, in its magnetic order. Each cell's atoms are relaxed on a coarse k-mesh, and r²SCAN's change of stress on a fine one corrects for that, except in magnetic, correlated or nearly gapless insulators. The moduli are Hill's means at 0 K. The DFT code relaxes the crystal and each strained cell's atoms, and gives the stresses. Our own scripts combine them and fit the constants."}, "notes": ["The DFT code strained the relaxed crystal in HSE06+D3. Its stresses are corrected for a coarse k-mesh by runs of r²SCAN+rVV10."], "values": {"bulk_modulus_in_HSE06+D3_in_GPa": 46, "shear_modulus_in_HSE06+D3_in_GPa": 14, "Young's_modulus_in_HSE06+D3_in_GPa": 39}, "structure": {"cell": {"a": 6.447}, "sites": [["Cd", "4a", 0, 0, 0], ["Te", "4c", 0.25, 0.25, 0.25]], "relaxed_in": "HSE06+D3", "starting_structure": "a measured one from the Crystallography Open Database"}, "notes_on_the_results": {"notes": ["Elastic constants in GPa (atoms relaxed under strains of about 1%): C₁₁ = 56.9, C₁₂ = 40.6, C₄₄ = 20.6.", "A polycrystal, by Hill's mean: bulk modulus 46.0 GPa, shear modulus 14.2 GPa, Young's modulus 38.7 GPa, Poisson's ratio 0.36.", "Held at the hybrid's lattice and not its own, and with its atoms relaxed, r²SCAN+rVV10 gives a bulk modulus of 49.5 GPa and a shear modulus of 12.9 GPa."]}, "run_times": {"this_calculation": ["r²SCAN+rVV10 relaxation in a fixed cell for the elastic constants, 3 runs (2 atoms, 7×7×7 k-mesh): from 4 s (1 step) to 19 s (3 steps) on 4 vCPUs (Intel Xeon), summing to 40 s.", "HSE06+D3 relaxation in a fixed cell for the elastic constants, 2 runs (2 atoms, 4×4×4 k-mesh): 23 s (2 steps) and 25 s (3 steps) on 16 vCPUs (Intel Xeon).", "r²SCAN+rVV10 single point for the elastic constants, 4 runs (2 atoms): from 3 s (4×4×4 k-mesh) to 6 s (7×7×7 k-mesh) on 4 vCPUs (Intel Xeon), summing to 17 s.", "Together these used 17 vCPU-minutes."]}}